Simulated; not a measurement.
{"formula": "Sr3Ga2P4", "space_group": "C2/c", "property": "point defect", "of": {"defect": "Li on Sr's site", "site": ["Sr", "4e", 0, 0.1003, 0.25]}, "method": {"name": "HSE06 supercell at one k-point, with the atoms held where r²SCAN left them after a search in PBEsol, and corrected for its size", "program": "VASP 6.6.1, with our DFT code for the band gap and the permittivities, and pydefect 0.10.1 for the correction", "known_error": "Only two deep acceptors' levels were checked, which were 0.06 and 0.13 eV deeper than measured."}, "notes": ["Charges from +1 to −1 were calculated, in a supercell of 54 atoms whose images lie 10.2 Å apart. There, at one mean-value k-point, away from Γ, VASP relaxed eleven defect structures with PBEsol, and then, with r²SCAN, the best at each charge that the defect held. A relaxation stops, often at its first step in the second functional, once it is predicted to gain under 4 meV more in the first or 8 meV in the second, and that gain is counted. One that runs out of steps may have up to 50 meV left. The size correction (after Kumagai and Oba) uses a static permittivity of 14.8 to 18.5 by axis. Of two sites it is on the one that is lowest at a charge of −1, by 0.01 eV in PBEsol. Its other charges were started only there, and on another site its levels may differ.", "This Li has no valence electron left to give once the defect's charge is −1, so at +1 the further holes are on the host's atoms. Only the nearest neighbours are listed, so longer bonds may be left out.", "The remaining notes are on the crystal's structure and ground state.", "The gap in r²SCAN is typically 20 to 30% too narrow, by our tests."], "caution": "The crystal's structure or ground state is in some doubt; see the notes after the results.", "structure": {"cell": {"a": 13.201, "b": 10.219, "c": 6.661, "beta": 90.41}, "sites": [["Sr", "4e", 0, 0.1003, 0.25], ["Sr", "8f", 0.1235, 0.3712, 0.5393], ["Ga", "8f", 0.2037, 0.1205, 0.9174], ["P", "8f", 0.1194, 0.3231, 0.0224], ["P", "8f", 0.1581, 0.0817, 0.5757]], "relaxed_in": "r²SCAN", "starting_structure": "a calculated one from the Materials Project"}, "values": {"host_band_gap_eV": 1.77, "stable_charges": [1, -1], "transition_levels": [{"charges": "+1/-1", "above_valence_band_eV": 0.35, "below_conduction_band_eV": 1.43}]}, "ground_state": {"method": "r²SCAN", "program": "our DFT code", "energy_above_hull_meV_per_atom": 0, "magnetic_order": "none"}, "notes_on_the_results": {"notes": ["VASP then ran HSE06 on three of the defect's structures and on the perfect cell, with the atoms held. Those are the states that were stable in r²SCAN or might become so, and the hybrid hasn't tested any other charge. The valence-band top is the perfect cell's highest level, moved by r²SCAN's step from its k-point to the true top, and the gap of 1.8 eV is HSE06's by our DFT code.", "As the Fermi level rises through the gap, the defect's charge goes from +1 to −1. (+1/−1) lies 0.35 eV above the valence-band top and 1.43 eV below the conduction-band bottom. It takes more than one electron at once (negative U), and there the charge 0 lies 0.33 eV higher by a hydrogen-like estimate.", "Counting from the valence-band top, the study from r²SCAN's energies, in the same gap, has (+1/−1) at 0.31 eV.", "At a charge of −1, it has 4 P at 2.68 to 2.98 Å and 2 Ga at 3.49 Å, where Sr had 6 P at 3.01 to 3.16 Å and 2 Ga at 3.50 Å (of which 2 P are now 3.56 to 3.59 Å away), and lies 0.4 Å off the site. At a charge of +1, it has 5 P at 2.57 to 3.10 Å and 1 Ga at 3.13 Å, where Sr had 6 P at 3.01 to 3.16 Å and 2 Ga at 3.50 Å (of which 1 Ga is now 3.98 Å away and 1 P is now 3.69 Å away), and lies 0.5 Å off the site, and one P atom has moved 1.1 Å towards the defect's site, and two P have formed a bond of 2.25 Å.", "The remaining notes are on the crystal's structure and ground state.", "Learned potentials relaxed some other structures of this formula and put them higher, and DFT didn't calculate them, so one may still be lower."]}, "run_times": {"this_property": ["Our DFT code, r²SCAN single point (18 atoms, 24 k-points): 11 s on 4 vCPUs (AMD EPYC).", "Our DFT code, HSE06 single point with band energies (18 atoms, 36 k-points, bands at 4 k-points): 2.8 min on 32 vCPUs (AMD EPYC).", "Our DFT code, r²SCAN single point with band energies (18 atoms, 50 k-points, bands at 4 k-points): 15 s on 4 vCPUs (AMD EPYC).", "Our DFT code, r²SCAN DFPT Γ-point phonons, permittivity and Born charges with their ground state (18 atoms, 32 k-points, further k-points of its own for the field's response): 2.4 min on 16 vCPUs (AMD EPYC).", "pydefect, finite-size charge corrections, 12 runs: 2 to 3 s each on 4 vCPUs (AMD EPYC), summing to 30 s.", "Its runs, timed or not, include those on the perfect crystal, and the semilocal search for the defect's structures."]}}